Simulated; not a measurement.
{"formula": "HfZrTiNi2Pd2As4", "space_group": "Pm", "property": "Seebeck coefficient against doping and temperature", "of": {"carriers": "electrons"}, "method": {"name": "Boltzmann equation at a constant relaxation time, on r²SCAN's bands with spin–orbit coupling", "program": "The DFT code and BoltzTraP2 26.3.1", "known_error": "In our tests on six undoped semimetals at 300 K, it had the wrong sign in four, and missed the measured coefficients by 9 to 177 μV/K. In later tests with the DFT code on ScAs and WSi₂, whose bands overlap by over 1 eV, it had the right signs, and missed their small coefficients by up to 7 μV/K. Our only test on a doped crystal whose bands overlap by over 0.1 eV in r²SCAN was Cu₃SbSe₄, which is really a semiconductor, and there it missed measured coefficients by up to 340 μV/K."}, "notes": ["BoltzTraP2 interpolated the bands from 673 k-points that symmetry leaves distinct, and misses further points near the edges by about 2 meV.", "Each mass is that of one parabolic band with as many electrons and the same conductivity or Seebeck coefficient. Those are of the electrons alone, and count the undoped crystal's own among them.", "The values without an axis are for grains of all orientations side by side. In so low a symmetry the axes are the conductivity's principal ones, which are found anew at each doping and temperature.", "While one sign of carrier conducts, the coefficient depends on how the relaxation time changes with energy, and not on its length. The second set of values has scattering in proportion to the density of states, which in doped crystals missed measurements by more, nearly always falling short, and sometimes had the wrong sign. Among undoped semimetals it had the measured sign in CoSi, NbP, NbAs, TaAs and ScAs, but on r²SCAN's bands not in Fe₂VAl.", "Doping only moves the Fermi level in the static crystal's bands, which is crude at 10²¹ per cm³. Phonon drag and polarons are left out, and whether the crystal can be so doped or so heated isn't calculated."], "caution": "Some of these results are doubtful; see the notes after them.", "structure": {"cell": {"a": 6.445, "b": 3.823, "c": 7.367, "beta": 90.64}, "sites": [["Hf", "1a", 0, 0, 0], ["Zr", "1b", 0.0741, 0.5, 0.612], ["Ti", "1b", 0.564, 0.5, 0.486], ["Ni", "1a", 0.9203, 0, 0.3598], ["Ni", "1b", 0.1615, 0.5, 0.2495], ["Pd", "1a", 0.3844, 0, 0.7423], ["Pd", "1b", 0.6837, 0.5, 0.8789], ["As", "1a", 0.2993, 0, 0.3977], ["As", "1a", 0.7797, 0, 0.6605], ["As", "1b", 0.2896, 0.5, 0.9504], ["As", "1b", 0.7788, 0.5, 0.2063]], "relaxed_in": "r²SCAN", "starting_structure": "a calculated one from the Open Quantum Materials Database"}, "values": {"net_doping_per_cm3": [1e+18, 1e+19, 1e+20, 1e+21], "seebeck_coefficient_microvolt_per_K": {"300 K": [0, -1, -13, -64], "600 K": [-4, -5, -14, -72], "900 K": [-6, -6, -11, -51]}, "seebeck_coefficient_with_scattering_by_density_of_states_microvolt_per_K": {"300 K": [5, 6, 9, 24], "600 K": [17, 17, 18, 26], "900 K": [28, 28, 28, 30]}, "seebeck_coefficient_by_axis_microvolt_per_K": {"best conducting": {"300 K": [14, 13, 7, -75], "600 K": [35, 35, 27, -36], "900 K": [41, 41, 37, -4]}, "second": {"300 K": [-21, -23, -39, -44], "600 K": [-48, -49, -60, -94], "900 K": [-49, -50, -56, -85]}, "third": {"300 K": [-7, -9, -25, -80], "600 K": [-41, -41, -49, -100], "900 K": [-68, -68, -70, -92]}}, "conductivity_over_relaxation_time_1e18_per_ohm_m_s": {"300 K": [13, 13, 13, 23], "600 K": [17, 17, 17, 22], "900 K": [21, 21, 21, 24]}, "conductivity_over_relaxation_time_by_axis_1e18_per_ohm_m_s": {"best conducting": {"300 K": [20, 20, 20, 29], "600 K": [26, 26, 25, 27], "900 K": [33, 33, 33, 31]}, "second": {"300 K": [11, 11, 12, 25], "600 K": [16, 16, 16, 26], "900 K": [20, 20, 20, 25]}, "third": {"300 K": [6.2, 6.2, 6.4, 14], "600 K": [8.9, 9.0, 9.2, 14], "900 K": [11, 11, 12, 15]}}, "undoped_seebeck_coefficient_microvolt_per_K": {"300 K": 0, "600 K": -4, "900 K": -6}, "undoped_seebeck_coefficient_with_scattering_by_density_of_states_microvolt_per_K": {"300 K": 5, "600 K": 17, "900 K": 28}, "undoped_seebeck_coefficient_by_axis_microvolt_per_K": {"best conducting": {"300 K": 14, "600 K": 36, "900 K": 41}, "second": {"300 K": -21, "600 K": -48, "900 K": -49}, "third": {"300 K": -7, "600 K": -41, "900 K": -68}}, "undoped_conductivity_over_relaxation_time_1e18_per_ohm_m_s": {"300 K": 13, "600 K": 17, "900 K": 21}, "undoped_conductivity_over_relaxation_time_by_axis_1e18_per_ohm_m_s": {"best conducting": {"300 K": 20, "600 K": 26, "900 K": 33}, "second": {"300 K": 11, "600 K": 16, "900 K": 20}, "third": {"300 K": 6.2, "600 K": 8.9, "900 K": 11}}, "undoped_carriers_of_each_sign_per_cm3": {"300 K": 1.6e+20, "600 K": 3.2e+20, "900 K": 5.8e+20}, "fermi_level_above_the_conduction_band_bottom_eV": {"300 K": [0.1, 0.1, 0.11, 0.21], "600 K": [0.09, 0.09, 0.1, 0.18], "900 K": [0.07, 0.07, 0.08, 0.15]}, "conductivity_mass_in_electron_masses": {"300 K": [0.71, 0.72, 0.78, 1.3], "600 K": [1.2, 1.2, 1.2, 1.6], "900 K": [1.8, 1.8, 1.8, 2.1]}, "seebeck_mass_in_electron_masses": {"300 K": [1.1, 1.1, 1.2, 2.5], "600 K": [1.8, 1.8, 1.8, 2.3], "900 K": [2.1, 2.1, 2.1, 2.2]}, "highest_power_factor_over_relaxation_time_1e10_W_per_m_K2_s": {"300 K": 9.3, "600 K": 11, "900 K": 6.2}, "doping_at_that_power_factor_per_cm3": {"300 K": 1e+21, "600 K": 1e+21, "900 K": 1e+21}, "seebeck_coefficient_at_that_power_factor_microvolt_per_K": {"300 K": -64, "600 K": -72, "900 K": -51}, "overlap_of_these_bands_eV": 0.2}, "ground_state": {"method": "r²SCAN", "program": "dft", "energy_above_hull_meV_per_atom": 7, "magnetic_order": "none"}, "notes_on_the_results": {"notes": ["The undoped crystal's own electrons and holes change the coefficient by 10 μV/K or more up to 10²⁰ per cm³ at 300 K, up to 10²¹ at 600 K and up to 10²¹ at 900 K, and the second set's often at heavier doping and lower temperature too. Those values hang on the overlap, and on giving electrons and holes the same relaxation time. r²SCAN can close a real gap. HSE06 gives these bands no gap.", "The bands have an overlap of 0.20 eV, against an overlap of 0.21 eV without spin–orbit coupling. A narrow gap or an overlap can change much with the method, and these results with it.", "Within 0.3 eV of their bottom, the conduction bands have minima at a point near k = (0.02, 0.01, −0.5) (one valley, in one spin–orbit branch), at a point near k = (0.47, 0.36, 0.46) (2 valleys, 0.22 eV higher), at the zone-boundary point k = (0, 0.5, 0.5) (one valley, in one spin–orbit branch, 0.23 eV higher) and at the zone-boundary point k = (0, 0.5, 0.5) (one valley, 0.27 eV higher). Here k is in the reciprocal axes of the conventional cell. Valleys with a barrier of under 15 meV between them count as one. Where the coupling parts the spins, a valley that is named for a point may lie beside it.", "If the real crystal has a gap, even HSE06 may leave it too narrow or closed, since the structure was relaxed without one, which can move the bonds that set it.", "The undoped values hang on the overlap, and the coefficient above all on the assumption that electrons and holes have the same relaxation time. At 600 and 900 K the two sets disagree even in its sign, so the bands alone don't settle it.", "The highest power factor is sought among the dopings of 10¹⁷ to 10²¹ per cm³ that give the coefficient the carriers' own sign, and leave the Fermi level within 0.5 eV of the overlap. At 300, 600 and 900 K it is still rising at one of those limits. At 300, 600 and 900 K its coefficient is under 100 μV/K in size, so the carriers' own conduction of heat would leave a poor thermoelectric."]}, "run_times": {"this_property": ["r²SCAN+SOC single point with band energies, 6 runs (11 atoms, 288 k-points): from 67 s (bands at 132 k-points) to 3.5 min (bands at 131 k-points) on 16 vCPUs, summing to 15 min.", "BoltzTraP2, band interpolation and Boltzmann transport (11 atoms, 24 bands, 673 irreducible k-points): 30 s on 4 vCPUs (AMD EPYC).", "BoltzTraP2, band interpolation and search for valleys (11 atoms, 24 bands, 673 irreducible k-points): 19 s on 4 vCPUs (AMD EPYC).", "Together these used 4.0 vCPU-hours."]}}